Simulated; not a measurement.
{"formula": "Mg3HgTe4", "space_group": "P-43m", "property": "point defect", "of": {"defect": "Hg on Mg's site"}, "method": {"name": "r²SCAN+rVV10 supercell at one k-point, searched from several starting structures in PBEsol, corrected for its size, and set against HSE06's band edges", "program": "VASP 6.6.1, with our DFT code for the band edges and the permittivity, and pydefect 0.10.1 for the correction", "known_error": "This sort of defect wasn't checked systematically, but donors' levels deeper than 0.1 eV were 0.4 eV from measured ones on average, and anion vacancies' 0.6 eV; formation energies were 0.5 eV off for Schottky and Frenkel pairs, nearly all in halides, and a like calculation of neutral oxygen vacancies was 0.8 eV off."}, "notes": ["Charges from +2 to −2 were calculated, in a supercell of 48 atoms whose images lie 11.2 Å apart. There, at one mean-value k-point, away from Γ, VASP relaxed 14 defect structures with PBEsol, and then, with r²SCAN+rVV10, the best at each charge that the defect held. A relaxation stops, often at its first step in the second functional, once it is predicted to gain under 4 meV more in the first or 8 meV in the second, and that gain is counted. One that runs out of steps may have up to 50 meV left. The size correction (after Kumagai and Oba) uses a static permittivity of 10.0.", "An electron that might trap itself beside it wasn't sought. Only the nearest neighbours are listed, so longer bonds may be left out.", "The remaining notes are on the crystal's structure and ground state.", "The gap in r²SCAN+rVV10 is typically 20 to 30% too narrow, by our tests.", "With spin–orbit coupling a gap in r²SCAN+rVV10 is usually too narrow, so it needn't be nearer the real one than the gap without."], "structure": {"cell": {"a": 6.459}, "sites": [["Mg", "3c", 0, 0.5, 0.5], ["Hg", "1a", 0, 0, 0], ["Te", "4e", 0.2538, 0.2538, 0.2538]], "relaxed_in": "r²SCAN+rVV10", "starting_structure": "a calculated one, made by putting other elements into a structure from the Materials Project or the Crystallography Open Database and relaxing it with the learned potential PET-OMat"}, "values": {"host_band_gap_eV": 1.99, "stable_charges": [0], "transition_levels": [], "formation_energy_with_fermi_level_at_valence_band_top_eV": {"+2": 0.05, "0": 0.03}, "formation_energy_with_fermi_level_in_mid_gap_eV": 0.03, "growth_for_these_energies": {"favours_the_defect": "most", "chemical_potentials_from_elements_at_0_K_eV": {"Hg": -0.23, "Mg": -1.97}, "in_equilibrium_with": ["the phases into which the crystal would decompose, in its place", "solid HgTe from the Materials Project", "solid MgTe from the Materials Project"]}}, "ground_state": {"method": "r²SCAN+rVV10", "program": "our DFT code", "energy_above_hull_meV_per_atom": 10, "magnetic_order": "none"}, "notes_on_the_results": {"notes": ["Aligned by the mean electrostatic potential, HSE06's valence-band top lies 0.25 eV below r²SCAN+rVV10's, and its conduction-band bottom 0.18 eV above r²SCAN+rVV10's, whose gap is 1.55 eV with the supercell's settings. These values leave out spin–orbit coupling, which narrows the ground state's gap by 0.24 eV. Unless it is said below, a deep level stays put while those edges move, so its depth changes by that edge's shift.", "The defect is neutral at every Fermi level, with no level in the gap. No positive state was found to be stable in the gap (though the crossing (+2/0) lies only 0.01 eV inside the valence band).", "At a charge of 0, it has 4 Te at 2.81 Å, where Mg had 4 Te at 2.78 Å.", "At a charge of +2 it or the atoms near it can rearrange, but the best such structure that was found misses being stable by 0.03 eV where it comes nearest: it has 4 Te at 2.69 to 3.18 Å, where Mg had 4 Te at 2.78 Å, and lies 1.0 Å off the site, and 2 Te atoms have moved 0.8 to 0.9 Å towards the defect's site, and two Te have formed a bond of 2.87 Å.", "These energies put the crystal 10 meV per atom above its competing phases of other formulas, which is within the functional's error, so it is taken as level with them, which narrows the chemical potentials' range or fixes them."]}, "run_times": {"this_property": ["Our DFT code, r²SCAN single point, 2 runs (8 atoms): 6 s (128 k-points) and 9 s (32 k-points) on 4 vCPUs (AMD EPYC).", "Our DFT code, r²SCAN single point with band energies, 3 runs (8 atoms): from 5 s (32 k-points, bands at 4 k-points) to 6 s (5×5×5 k-mesh, bands at 4 k-points) on 4 vCPUs, summing to 17 s.", "Our DFT code, HSE06 single point (8 atoms, 32 k-points): 12 s on 16 vCPUs (AMD EPYC).", "Our DFT code, r²SCAN DFPT Γ-point phonons, permittivity and Born charges with their ground state (8 atoms, 54 k-points, further k-points of its own for the field's response): 3.1 min on 4 vCPUs (Intel Xeon Platinum 8488C).", "pydefect, finite-size charge corrections, 13 runs: 2 to 3 s each on 4 vCPUs (AMD EPYC), summing to 29 s.", "Its runs, timed or not, include those on the perfect crystal, and any on an element, but not those behind its hull of competing phases."]}}